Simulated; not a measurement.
{"formula": "CaRu2", "space_group": "Cmcm", "property": "Bader charges", "method": {"name": "r²SCAN, with Bader's analysis of the density", "program": "our DFT code", "known_error": "In our tests on over 100 crystals, our DFT code's and VASP's mean charges of an element differed by 0.01 e in the median, and by about 0.3 e at most, in perchlorates, where our DFT code's match a calculation with all the electrons."}, "notes": ["A Bader charge is not an oxidation state: in a salt it's usually smaller, and in an alloy it also counts how the atoms share the space.", "Our own script averages the atoms' charges, and gives any maximum of the density on a bond between two like atoms of a non-metal or metalloid to those atoms.", "Electrons between the atoms, as in an electride, count as an atom's unless the density has a maximum there."], "caution": "The crystal's structure or ground state is in some doubt; see the notes after the results.", "values": {"mean_charges_e": {"Ca": 1.3, "Ru": -0.65}, "mean_basin_volumes_Å3": {"Ca": 12.3, "Ru": 20.3}}, "structure": {"cell": {"a": 5.334, "b": 9.04, "c": 8.765}, "sites": [["Ca", "8f", 0, 0.3375, 0.066], ["Ru", "4a", 0, 0, 0], ["Ru", "4c", 0, 0.8111, 0.25], ["Ru", "8g", 0.2388, 0.0871, 0.25]], "relaxed_in": "r²SCAN", "starting_structure": "a calculated one from the Alexandria database"}, "ground_state": {"method": "r²SCAN", "program": "our DFT code", "energy_above_hull_meV_per_atom": 68, "magnetic_order": "none", "kind_of_order_is_decided_in_this_method": false}, "notes_on_the_results": {"notes": ["The remaining notes are on the crystal's structure and ground state.", "The crystal's relaxation began in space group P6_3/mmc with 12 atoms in the primitive cell, and didn't keep that symmetry.", "The magnetic order is undecided, since the lowest states are too close to rank with confidence."]}, "run_times": {"this_property": ["Our DFT code, r²SCAN single point with Bader charges (24 atoms, 300 k-points, spin-polarised): 8.0 min on 16 vCPUs (Intel Xeon)."]}}